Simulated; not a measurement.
{"formula": "Al2CO", "space_group": "R-3m", "property": "lattice thermal conductivity", "of": {"temperature_K": 600}, "method": {"name": "the phonons' Boltzmann equation with three-phonon, four-phonon and isotope scattering, and wave-like tunnelling between branches, on forces from r²SCAN", "program": "The DFT code, phono3py 4.13 and FourPhonon 1.3, with our own scripts for the force constants", "known_error": "In our test of r²SCAN near 300 K on 44 crystals that are bonded in three dimensions, it lay typically 13% above single crystals' measured values and 50% above polycrystals', and one in ten was off by a factor of 2."}, "notes": ["The crystal is taken as perfectly ordered, and any mixing of its elements on one kind of site, as in a solid solution, would usually lower the conductivity, and greatly if their masses differ widely.", "The conductivity is a mean over directions, for the perfect lattice as it is at 0 K, whether or not that survives to this temperature.", "The force constants were fitted to the forces in 108 randomly displaced supercells, with Born charges found by perturbation theory with r²SCAN.", "The strongest bonds set the cubic forces' share, which says little of a loosely held atom.", "The carriers' medians are weighted by the heat that each mode carries, and that of the free path needn't be the product of the other two. These medians follow whichever modes still carry the heat, so more scattering can raise them.", "Branches are counted from the lowest at each wavevector.", "The phonons' mesh has 1,521 wavevectors, and a listed mode's share of the heat is that of all its equivalent wavevectors together. The modes nearest Γ also stand for the longer waves that the mesh misses, so their shares, and those of the lowest frequencies, depend on the mesh.", "Tunnelling between branches is in the conductivity, and is left out of the shares of the heat and of the medians.", "The grains' walls are taken to scatter every phonon.", "An element's sites are numbered in the order in which the structure lists them.", "Wavevectors q are in the reciprocal axes of the conventional cell.", "The remaining notes are on the crystal's structure and ground state.", "The gap in r²SCAN is typically 20 to 30% too narrow, by our tests."], "structure": {"cell": {"a": 3.063, "c": 29.256}, "sites": [["Al", "3a", 0, 0, 0], ["Al", "3b", 0, 0, 0.5], ["Al", "6c", 0, 0, 0.2374], ["C", "6c", 0, 0, 0.1225], ["O", "6c", 0, 0, 0.3019]], "relaxed_in": "r²SCAN", "starting_structure": "a calculated one from the Alexandria database"}, "values": {"conductivity_W_per_m_K": 7.5, "conductivity_by_axis_W_per_m_K": {"a": 7.0, "b": 7.0, "c": 8.5}, "isotopically_pure_conductivity_W_per_m_K": 7.5, "conductivity_in_100_nm_grains_W_per_m_K": 6.4, "frequency_below_which_heat_is_carried_in_100_nm_grains_cm-1": {"50%": 225, "90%": 435}, "percent_of_heat_by_the_lowest_three_branches_in_100_nm_grains": 42, "lattice_thermal_diffusivity_mm2_per_s": 2.0, "isochoric_heat_capacity_MJ_per_m3_K": 3.71, "heat_carriers": {"median_free_path_nm": 5.8, "median_speed_km_per_s": 5.1, "median_lifetime_ps": 1.1, "percent_of_heat_capacity_that_carries_half_the_heat": 2.2}, "frequency_below_which_heat_is_carried_cm-1": {"50%": 193, "90%": 417}, "percent_of_heat_by_frequency_cm-1": {"0 to 100": 27, "100 to 200": 25, "200 to 300": 21, "300 to 400": 15, "400 to 500": 6, "500 to 600": 1, "over 600": 5}, "percent_of_heat_by_branch": {"1": 15, "2": 16, "3": 18, "4": 8, "5": 8, "6": 4, "7 to 24": 31}, "modes_that_carry_the_most_heat": [{"branch": 3, "at": "q = (0, 0, 1/3)", "equivalent_wavevectors": 2, "frequency_cm-1": 42, "speed_km_per_s": 11, "lifetime_ps": 59, "percent_of_heat": 5.1}, {"branch": 1, "at": "q = (1/13, 0, 0)", "equivalent_wavevectors": 6, "frequency_cm-1": 55, "speed_km_per_s": 5.8, "lifetime_ps": 11, "percent_of_heat": 2.5}, {"branch": 2, "at": "q = (1/13, 0, 1/3)", "equivalent_wavevectors": 6, "frequency_cm-1": 64, "speed_km_per_s": 6.3, "lifetime_ps": 10, "percent_of_heat": 2.4}, {"branch": 2, "at": "q = (0, 0, 1/3)", "equivalent_wavevectors": 2, "frequency_cm-1": 22, "speed_km_per_s": 5.7, "lifetime_ps": 77, "percent_of_heat": 1.8}, {"branch": 1, "at": "q = (0, 0, 1/3)", "equivalent_wavevectors": 2, "frequency_cm-1": 22, "speed_km_per_s": 5.7, "lifetime_ps": 77, "percent_of_heat": 1.8}, {"branch": 1, "at": "q = (0, 1/13, 1/3)", "equivalent_wavevectors": 6, "frequency_cm-1": 62, "speed_km_per_s": 5.8, "lifetime_ps": 7.7, "percent_of_heat": 1.6}, {"branch": 3, "at": "q = (1/13, 0, 0)", "equivalent_wavevectors": 6, "frequency_cm-1": 100, "speed_km_per_s": 9.5, "lifetime_ps": 2.3, "percent_of_heat": 1.4}, {"branch": 3, "at": "q = (0, 1/13, 1/3)", "equivalent_wavevectors": 6, "frequency_cm-1": 106, "speed_km_per_s": 9.7, "lifetime_ps": 2.3, "percent_of_heat": 1.3}], "heat_capacity_weighted_anharmonic_linewidth_percent_of_frequency": 3.3, "cubic_forces_at_classical_thermal_displacements_percent_of_harmonic": 17, "four_phonon_percent_of_heat_carrying_phonons_scattering": 13, "tunnelling_percent_of_conductivity": 11}, "ground_state": {"method": "r²SCAN", "program": "dft", "energy_above_hull_meV_per_atom": 85, "magnetic_order": "none"}, "notes_on_the_results": {"notes": ["The conductivity would be 16% higher without four-phonon scattering, and unchanged in the relaxation-time approximation.", "Tunnelling isn't calculated again for the mean values without four-phonon scattering, with one isotope of each element and in grains, but is held at 0.81 W/(m K).", "By the fitted force constants, the lowest optical mode at Γ is 155 cm⁻¹, moving the atoms mostly perpendicular to c, with 72% of its kinetic energy on Al (40% on Al1 and 21% on Al2) and 22% on O; and the lowest mode of the waves that double the cell, at q = (0, 0, 3/2), is 93 cm⁻¹, moving the atoms mostly perpendicular to c, with 78% of its kinetic energy on Al (45% on Al3 and 33% on Al2) and 21% on C.", "A separate calculation of its harmonic spectrum, by frozen waves, found no imaginary mode at its own wavevectors."]}, "run_times": {"this_property": ["Drawing of randomly displaced supercells: 1 s on 4 vCPUs (AMD EPYC).", "r²SCAN single point, 82 runs: from 6 s (24 atoms, 18 k-points) to 17 s (32 atoms, 24 k-points) on 4 vCPUs (AMD EPYC), summing to 15 min.", "r²SCAN single point, 30 runs: from 6 s (40 atoms, 24 k-points) to 14 s (40 atoms, 45 k-points) on 16 vCPUs (AMD EPYC), summing to 4.4 min.", "r²SCAN DFPT permittivity and Born charges with their ground state (8 atoms, 338 k-points, further k-points of its own for the field's response): 11 s on 16 vCPUs (AMD EPYC).", "phono3py and FourPhonon, phonon Boltzmann transport with three-phonon scattering and randomly sampled four-phonon processes, after a fit of force constants to given forces (8 atoms, 1,521 three-phonon q-points): 1.9 min on 16 vCPUs (Intel Xeon).", "Together these used 2.7 vCPU-hours."]}}